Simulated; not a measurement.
{"property": "formation energy and charge levels of a defect in a 2D semiconductor or insulator", "host": "monolayer GaTe (GaSe type)", "formula": "GaTe", "defect": "a vacancy on a site of Ga", "symbol": "v_Ga", "series": ["Atoms on a site of Ga, in monolayer GaTe, with what is put in changing", "Monolayers with a vacancy on the site of a cation, with the host changing"], "method": "Plane-wave PAW DFT in our DFT code, on a free-standing monolayer that repeats only in its plane, with no symmetry and no vibrations. r²SCAN+rVV10 made 89 rough relaxations in a cell of 36 sites at one k-point, from different sites, remade bonds, random moves and net spins, and from the lowest neutral shapes among 120 relaxations in the learned potential PET-MAD and in another. r²SCAN+rVV10 relaxed the lowest few at each charge in the main cell of 144 sites at Γ, and HSE06, which has no dispersion here, relaxed the lowest few of those, and each charge's shape at the next. r²SCAN+rVV10 also tried HSE06's lowest. rev-vdW-DF2 relaxed only r²SCAN+rVV10's lowest, or failing that HSE06's. Each of these three functionals has its own lattice, which is held. Forces were brought under 0.025 eV/Å. The charges from −2 to +2 were tried. The screened hybrid is a single point on HSE06's structure. It is r²SCAN with a share of exact exchange that follows the sheet's calculated screening, from 11% at short range to 100% at long range. Spin–orbit coupling is only in the values that name it, which are single points with any moment along the normal. Each listed charge's lowest state in the main cell was tested by our DFT code's search for lower electronic states. A charged cell is corrected to a lone defect by our own form of the dielectric-slab correction (after Komsa and others, Phys. Rev. X 4, 031044), with r²SCAN+rVV10's static polarisabilities and the far atoms' potentials.", "lab_check_and_known_error": "This kind missed its lab check for levels, sites and ionisation energies, and passed it for the type of doping. The levels were measured by tunnelling in Mo and W dichalcogenides on substrates, while these sheets are free, and are themselves uncertain by 0.1 to 0.35 eV. With spin–orbit shifts added, HSE06's one-electron levels missed 21 measured depths by 0.30 eV on average (14% of the gap, against a mark of 10%), mostly by being shallower, and ordered 87% of clearly different pairs rightly. Its charge transition levels missed 12 by 0.29 eV (15%), the screened hybrid's by 0.27 (14%), and both ordered only 55% rightly. HSE06 had the measured type of doping in 24 of 26 cases, and the site, shape or spin in 10 of 14, some of them measured on thicker crystals, and two hosts' ionisation energies missed by 3% on average. Before doubtful measurements were set aside those were 25 of 29, 10 of 15 and, for three hosts, 6%. No formation energy was checked against a measurement. In r²SCAN+rVV10, and mostly in Mo and W dichalcogenides, a cell about twice as large moved formation energies and levels by 0.02 eV on average (under 1% of the mean energy or gap), though a shallow carrier's can move by 0.2. In that functional VASP repeated 49 formation energies to 0.02 eV on average (0.7% of their mean size), and 99 levels to under 0.01 eV (0.3% of the gap). In 59 cases from across this kind, a search with three times the starts found an HSE06 state that was over 0.1 eV lower (4% of a typical gap) at 10 of 195 charges, by up to 0.85 eV, though at none in a Mo or W dichalcogenide.", "definitions": "A defect counts as named while its guests stay near their sites and no other atom leaves its own by most of a bond. Other defects of the same atoms, such as swaps, weren't searched in full. Charge transition levels are thermodynamic, between the lowest shapes and spins found at each charge, and include the weakly screened energy of charging a sheet in vacuum. Of the band gaps, only the screened hybrid's and G₀W₀'s have that energy too, so a level just beyond another method's edge (a negative depth) can be inside a free sheet's gap. The screened hybrid's depths can be a few tenths of an eV too large, as its gap is mostly wider than G₀W₀'s and lacks spin–orbit coupling. A substrate or a dielectric would narrow the gap, and make donors and acceptors shallower. A carrier spreads over the cell if its mean weight on the outer half of the atoms is over 60% of that on all. A charge that is only such a carrier isn't counted, and a method that doesn't hold a charge has no value for its levels. A defect that is positive at mid-gap acts as a donor, and one that is negative as an acceptor, while a neutral one may still be a deep trap. There two charges are given where a level lies within 0.1 eV, and a neutral defect's spread carrier counts as given up. The screening length is 2π times the in-plane polarisability. One-electron levels are Kohn–Sham eigenvalues above that method's valence band, aligned by the far atoms with no charge correction. They're among the ten bands on either side of the last filled one, less those that spread over the cell. Without spin or spin–orbit coupling each holds two electrons. HSE06's solid reservoirs have r²SCAN+rVV10's cells, which are scaled to its own minimum unless they hold layers, chains or molecules. In a limit that is rich in one of the host's elements, the monolayer sets the other's, and no further compound is considered. A method in which the monolayer is unstable against its elements has no such limits. Heights count from the bent sheet, and nearest atoms are in Å from the defect's middle, with z along the normal. Moments are Hirshfeld's. A small v is a vacancy.", "notes": ["v_Ga(+1) is counted, in r²SCAN+rVV10 and the runs that start from it, with a net spin of 2 μB and another shape. There: One Te lies 1.09 Å inwards and 0.84 Å sideways from a site of Te, with 3 Ga at 2.72 and 2.81 (×2) Å. A site of Ga is empty, and around it Ga–Te is 4.46 Å, against 4.37 Å in the perfect sheet and Te–Te is 4.09 Å, against 4.06 Å in the perfect sheet. Those two sites are 2.67 Å apart. The sheet bends by 0.2 Å across the cell.", "At the charge +2 the atoms ended in HSE06 as another defect than when neutral, or didn't settle, so the levels and the stable charges leave it out.", "In HSE06 the charge +1 is stable over less than 0.15 eV, which is within the method's error."], "host_values": {"lattice_constants_Å": {"HSE06": [4.091], "r²SCAN+rVV10": [4.064], "rev-vdW-DF2": [4.107]}, "bonds_in_HSE06_Å": {"Ga–Ga": [2.45], "Ga–Te": [2.67]}, "band_gap_eV": {"HSE06": 2.17, "screened hybrid": 2.83, "r²SCAN+rVV10": 1.85, "rev-vdW-DF2": 1.45, "r²SCAN+rVV10 with spin–orbit coupling": 1.71, "G₀W₀ from r²SCAN, on HSE06's structure": 2.87}, "valence_band_from_the_vacuum_eV": {"HSE06": -5.73, "screened hybrid": -6.09, "r²SCAN+rVV10": -5.54, "rev-vdW-DF2": -5.5, "r²SCAN+rVV10 with spin–orbit coupling": -5.41}, "static_screening_length_in_r²SCAN+rVV10_Å": 44.5, "carriers_trapped_by_the_perfect_sheet": {"about": "In the same cells and methods, the sheet with no defect was searched for a pair of holes or of electrons that traps itself, from joined atoms and broken bonds, and in HSE06 for a single carrier, from a few distortions. A positive depth means that they are lower trapped than in the band, and a negative one that the state is metastable. No barrier to trapping was calculated, and none of this was checked against a measurement.", "states": [{"carriers": "a hole", "structure_in_HSE06": "No bond is made or broken. The largest moment is 0.07 μB, on Te.", "transition": "(+1/0)", "above_the_valence_band_eV": {"HSE06": -0.29, "screened hybrid": 0.07}}]}, "formation_energy_eV_per_formula_unit": {"HSE06": -0.93, "r²SCAN+rVV10": -0.72, "rev-vdW-DF2": -0.58}}, "formation_energy_when_neutral_eV": {"from solid Ga (Cmce)": {"HSE06": 2.42, "r²SCAN+rVV10": 2.21, "rev-vdW-DF2": 1.96}, "Ga-rich": {"HSE06": 2.42, "r²SCAN+rVV10": 2.21, "rev-vdW-DF2": 1.96}, "Te-rich": {"HSE06": 1.49, "r²SCAN+rVV10": 1.49, "rev-vdW-DF2": 1.38}}, "charge_with_the_Fermi_level_at_mid_gap": {"HSE06": "-1", "screened hybrid": "-1", "r²SCAN+rVV10": "-1", "rev-vdW-DF2": "-1"}, "charges_stable_within_the_gap": {"HSE06": [1, 0, -1], "screened hybrid": [1, 0, -1]}, "charge_transition_levels": [{"transition": "(+1/0)", "caution": "Some of these results are doubtful; see the notes after them.", "from_the_vacuum_eV": {"HSE06": -5.61, "screened hybrid": -5.76, "r²SCAN+rVV10": -5.67, "rev-vdW-DF2": -5.68, "r²SCAN+rVV10 with spin–orbit coupling": -5.63}, "above_the_valence_band_eV": {"HSE06": 0.12, "screened hybrid": 0.33, "r²SCAN+rVV10": -0.14, "rev-vdW-DF2": -0.18, "r²SCAN+rVV10 with spin–orbit coupling": -0.22}, "below_the_conduction_band_eV": {"HSE06": 2.05, "screened hybrid": 2.5, "r²SCAN+rVV10": 1.98, "rev-vdW-DF2": 1.63, "r²SCAN+rVV10 with spin–orbit coupling": 1.93}, "notes_on_the_results": {"caution": ["At the charge +1, r²SCAN+rVV10 has another shape or spin than HSE06, and rev-vdW-DF2 starts from that."]}}, {"transition": "(0/-1)", "from_the_vacuum_eV": {"HSE06": -5.0, "screened hybrid": -5.02, "r²SCAN+rVV10": -4.86, "rev-vdW-DF2": -4.87, "r²SCAN+rVV10 with spin–orbit coupling": -4.78}, "above_the_valence_band_eV": {"HSE06": 0.73, "screened hybrid": 1.06, "r²SCAN+rVV10": 0.68, "rev-vdW-DF2": 0.63, "r²SCAN+rVV10 with spin–orbit coupling": 0.63}, "below_the_conduction_band_eV": {"HSE06": 1.44, "screened hybrid": 1.77, "r²SCAN+rVV10": 1.17, "rev-vdW-DF2": 0.83, "r²SCAN+rVV10 with spin–orbit coupling": 1.08}}, {"transition": "(-1/-2)", "from_the_vacuum_eV": {"HSE06": -3.09, "screened hybrid": -3.14, "r²SCAN+rVV10": -3.13, "rev-vdW-DF2": -3.38, "r²SCAN+rVV10 with spin–orbit coupling": -3.13}, "above_the_valence_band_eV": {"HSE06": 2.63, "screened hybrid": 2.95, "r²SCAN+rVV10": 2.41, "rev-vdW-DF2": 2.12, "r²SCAN+rVV10 with spin–orbit coupling": 2.28}, "below_the_conduction_band_eV": {"HSE06": -0.46, "screened hybrid": -0.11, "r²SCAN+rVV10": -0.56, "rev-vdW-DF2": -0.66, "r²SCAN+rVV10 with spin–orbit coupling": -0.56}}], "agreement_of_the_methods": "HSE06, r²SCAN+rVV10 and rev-vdW-DF2 agree on the sign of the formation energy from the elements, and span 0.46 eV, or 19% of the largest. HSE06, screened hybrid, r²SCAN+rVV10 and rev-vdW-DF2 agree on its charge at mid-gap. From the vacuum, the 4 functionals' (+1/0) levels span 0.15 eV, or 7% of HSE06's gap. From the vacuum, the 4 functionals' (0/-1) levels span 0.16 eV, or 7% of HSE06's gap. From the vacuum, the 4 functionals' (-1/-2) levels span 0.29 eV, or 13% of HSE06's gap.", "states": [{"charge": 1, "method": "HSE06", "net_spin_μB": 0, "structure": "One Te lies 1.16 Å sideways from a site of Ga, with 2 Ga at 2.69 and 2.90 Å and 1 Te at 2.79 Å. From it, that site's other neighbours are 1 Te at 3.81 Å. A site of Te is empty, and around it Ga–Ga is 4.68 Å, against 4.09 Å in the perfect sheet. Those two sites are 2.67 Å apart. The sheet bends by 0.2 Å across the cell.", "Bader_charges_e": ["Te -0.28"], "one_electron_levels_in_the_gap_eV": {"HSE06": ["0.12: filled, 81% on Te, 19% on Ga", "1.28: empty, 66% on Te, 34% on Ga", "2.04 (×2): empty, 54% on Te, 46% on Ga"], "r²SCAN+rVV10 with spin–orbit coupling": ["0.12: empty", "0.26: empty", "1.62 (×2): empty"]}, "charge_correction_eV": 0.65, "nearest_atoms": ["Te 0.23 -0.65 1.12", "Te 1.79 -2.64 2.30", "Ga -0.10 -1.55 -1.39", "Te -2.34 -2.96 2.70", "Ga 2.03 1.61 0.85", "Ga -2.63 1.97 1.02", "Te 1.73 3.91 2.28", "Ga 4.01 -1.68 1.11", "Ga 1.70 -5.23 1.17", "Ga -4.27 -1.84 1.40", "Te -4.29 0.65 2.52", "Te -2.27 4.16 2.41", "Ga 1.94 1.88 -1.57", "Ga -2.36 -5.20 1.42", "Te -0.21 0.74 -2.71", "Te 3.96 0.67 2.36"], "next_states_found": [{"higher_by_eV": {"HSE06": 0.12}, "net_spin_μB": 2, "structure": "One Te lies 1.13 Å inwards and 0.91 Å sideways from a site of Te, with 3 Ga at 2.72 and 2.88 (×2) Å. A site of Ga is empty, and around it Ga–Te is 4.51 Å, against 4.39 Å in the perfect sheet and Te–Te is 4.15 Å, against 4.09 Å in the perfect sheet. Those two sites are 2.67 Å apart. The sheet bends by 0.2 Å across the cell."}]}, {"charge": 0, "method": "HSE06", "net_spin_μB": 1, "structure": "One Te lies 1.03 Å inwards and 0.62 Å sideways from a site of Te, with 3 Ga at 2.73 Å. A site of Ga is empty, and around it Ga–Te is 4.46 Å, against 4.39 Å in the perfect sheet and Te–Te is 4.01 Å, against 4.09 Å in the perfect sheet. Those two sites are 2.67 Å apart. The sheet bends by 0.3 Å across the cell.", "largest_moments_μB": ["Te 0.37", "Te 0.34"], "Bader_charges_e": ["Te -0.49"], "one_electron_levels_in_the_gap_eV": {"HSE06": ["2.13: up, empty, 59% on Te, 41% on Ga", "0.15: down, filled, 75% on Te, 25% on Ga", "0.53: down, empty, 86% on Te, 14% on Ga", "2.14: down, empty, 59% on Te, 41% on Ga"], "r²SCAN+rVV10 with spin–orbit coupling": ["0.05: filled", "0.10: filled", "0.30: empty", "1.67 (×2): empty"]}, "nearest_atoms": ["Te 0.00 0.87 1.39", "Ga 0.00 -0.41 -1.03", "Te -2.00 -2.07 2.58", "Te 2.01 -2.08 2.58", "Ga -2.05 2.60 0.88", "Ga 2.05 2.60 0.88", "Te 1.97 4.90 2.27", "Te -1.96 4.90 2.27", "Te 3.99 1.54 2.39", "Te -3.99 1.54 2.39", "Te -1.92 -1.93 -2.12", "Te 1.93 -1.93 -2.12", "Ga 4.02 -0.91 1.31", "Ga -4.02 -0.90 1.31", "Ga -2.10 2.76 -1.56", "Ga 2.10 2.76 -1.56", "Ga -2.04 -4.43 1.43", "Ga 2.05 -4.42 1.43"], "next_states_found": [{"higher_by_eV": {"HSE06": 0.26}, "net_spin_μB": 1, "structure": "A site of Ga is empty, and around it Ga–Te is 2.94, 2.98 and 4.18 Å, against 4.39 Å in the perfect sheet and Te–Te is 3.52 and 3.87 (×2) Å, against 4.09 Å in the perfect sheet. Of the host's atoms, these have drawn together: Ga–Te from 4.39 to 2.94 Å and Ga–Te from 4.39 to 2.98 Å. The sheet bends by 0.2 Å across the cell."}]}, {"charge": -1, "method": "HSE06", "net_spin_μB": 0, "structure": "One Te lies 1.00 Å inwards and 0.63 Å sideways from a site of Te, with 3 Ga at 2.71 (×2) and 2.73 Å. A site of Ga is empty, and around it Ga–Te is 4.44 and 4.46 Å, against 4.39 Å in the perfect sheet and Te–Te is 4.19 Å, against 4.09 Å in the perfect sheet. Those two sites are 2.68 Å apart. The sheet bends by 0.3 Å across the cell.", "Bader_charges_e": ["Te -0.44"], "one_electron_levels_in_the_gap_eV": {"HSE06": ["0.07 (×2): filled, 62% on Te, 37% on Ga", "0.26: filled, 76% on Te, 24% on Ga", "0.36: filled, 84% on Te, 16% on Ga"], "r²SCAN+rVV10 with spin–orbit coupling": ["0.01 (×4): filled", "0.22 (×2): filled", "0.40 (×2): filled"]}, "charge_correction_eV": 0.66, "nearest_atoms": ["Te 0.00 0.87 1.47", "Ga 0.00 -0.43 -0.94", "Ga -2.04 2.56 0.92", "Ga 2.04 2.56 0.92", "Te 2.09 -2.01 2.65", "Te -2.10 -2.02 2.66", "Te 1.97 4.89 2.28", "Te -1.97 4.89 2.28", "Te -1.93 -1.91 -2.04", "Te 1.93 -1.91 -2.05", "Te 4.03 1.54 2.40", "Te -4.03 1.55 2.41", "Ga 2.06 -4.33 1.52", "Ga -2.06 -4.33 1.52", "Ga 4.07 -0.94 1.38", "Ga -4.07 -0.94 1.39", "Ga -2.11 2.74 -1.51", "Ga 2.11 2.74 -1.52"], "next_states_found": [{"higher_by_eV": {"HSE06": 0.18}, "net_spin_μB": 0, "structure": "A site of Ga is empty, and around it Ga–Te is 2.92, 2.95 and 4.12 Å, against 4.39 Å in the perfect sheet and Te–Te is 3.53 and 3.91 (×2) Å, against 4.09 Å in the perfect sheet. Of the host's atoms, these have drawn together: Ga–Te from 4.39 to 2.92 Å and Ga–Te from 4.39 to 2.95 Å. The sheet bends by 0.2 Å across the cell."}, {"higher_by_eV": {"HSE06": 0.31}, "net_spin_μB": 0, "structure": "One Ga lies 1.23 Å inwards from a site of Ga, with 6 Te at 2.99 (×3) and 3.00 (×3) Å. A site of Ga is empty, and around it Te–Te is 3.70 Å, against 4.09 Å in the perfect sheet. Those two sites are 2.46 Å apart, one above the other."}]}, {"charge": -2, "method": "HSE06", "net_spin_μB": 1, "structure": "One Ga lies 1.23 Å inwards from a site of Ga, with 6 Te at 3.14 Å. A site of Ga is empty, and around it Te–Te is 3.84 Å, against 4.09 Å in the perfect sheet. Those two sites are 2.46 Å apart, one above the other.", "largest_moments_μB": ["Ga 0.23", "Te 0.10", "Te 0.10", "Te 0.10", "Te 0.10", "Te 0.10", "Te 0.10"], "Bader_charges_e": ["Ga +0.60"], "one_electron_levels_in_the_gap_eV": {"HSE06": ["0.17 (×2): up, filled, 84% on Te, 16% on Ga", "0.20 (×2): up, filled, 61% on Te, 40% on Ga", "1.15: up, filled, 68% on Te, 32% on Ga", "0.23 (×2): down, filled, 61% on Te, 39% on Ga", "0.31 (×2): down, filled, 85% on Te, 15% on Ga", "1.70: down, empty, 64% on Te, 36% on Ga"], "r²SCAN+rVV10 with spin–orbit coupling": ["0.14 (×3): filled", "0.16 (×2): filled", "0.23: filled", "0.33: filled", "0.40: filled", "1.07: filled", "1.36: empty"]}, "charge_correction_eV": 2.65, "nearest_atoms": ["Ga 0.00 0.00 0.00", "Te -1.92 -1.11 -2.23", "Te 0.00 2.21 2.23", "Te 1.92 -1.11 -2.23", "Te 1.92 -1.11 2.23", "Te -1.92 -1.11 2.23", "Te 0.00 2.22 -2.23", "Ga 2.05 -3.52 1.23", "Ga 2.05 -3.52 -1.22", "Ga -2.05 -3.52 1.23", "Ga -2.05 -3.52 -1.22", "Ga -2.02 3.54 1.22", "Ga -2.02 3.54 -1.23", "Ga 4.07 -0.02 1.23", "Ga 4.07 -0.02 -1.22", "Ga 2.02 3.54 1.22", "Ga 2.02 3.54 -1.23", "Ga -4.07 -0.02 1.23", "Ga -4.07 -0.02 -1.22"]}], "lowest_neutral_shapes_of_the_search": [{"method": "r²SCAN+rVV10, roughly, in the small cell", "above_the_lowest_eV": 0.0, "net_spin_μB": 1, "structure": "One Te lies 0.96 Å inwards and 0.75 Å sideways from a site of Te, with 3 Ga at 2.74 (×2) and 2.76 Å. A site of Ga is empty, and around it Ga–Te is 4.44 Å, against 4.37 Å in the perfect sheet and Te–Te is 4.17 Å, against 4.06 Å in the perfect sheet. Those two sites are 2.67 Å apart."}, {"method": "r²SCAN+rVV10, roughly, in the small cell", "above_the_lowest_eV": 0.26, "net_spin_μB": 1, "structure": "A site of Ga is empty, and around it Ga–Te is 2.92, 2.96 and 4.18 Å, against 4.37 Å in the perfect sheet and Te–Te is 3.41, 3.78 and 3.92 Å, against 4.06 Å in the perfect sheet. Of the host's atoms, these have drawn together: Ga–Te from 4.37 to 2.92 Å and Ga–Te from 4.37 to 2.96 Å."}], "run_times": ["r²SCAN+rVV10 single point in our DFT code (36 atoms): 15 s on 4 vCPUs (AMD EPYC).", "r²SCAN+rVV10 rough relaxations of the search, up to eight in turn, in our DFT code, 19 runs (35 atoms): 63 to 1,232 s each on 4 vCPUs (AMD EPYC, Intel Xeon).", "relaxations with a learned potential, and not DFT (35 atoms): 3 s on one shared H100.", "relaxations with the learned potential PET-MAD, and not DFT (35 atoms): 68 s on 16 vCPUs (AMD EPYC).", "r²SCAN+rVV10 single point in our DFT code, 7 runs (143 to 144 atoms): 76 to 286 s each on 16 vCPUs (AMD EPYC, Intel Xeon).", "r²SCAN+rVV10 relaxation in our DFT code, 14 runs (143 atoms): 100 to 1,139 s each on 16 vCPUs (AMD EPYC, Intel Xeon).", "HSE06 single point in our DFT code (144 atoms): 19 s on one H200.", "HSE06 relaxation in our DFT code, 9 runs (143 atoms): 13 to 27 s each on one H200.", "HSE06 relaxation in our DFT code, 2 runs (143 atoms): 701 to 1,601 s each on 16 vCPUs (Intel Xeon).", "r²SCAN+rVV10 relaxation in our DFT code, in which at least one calculation stopped for want of memory (143 atoms): 487 s on 16 vCPUs (Intel Xeon).", "r²SCAN+rVV10 relaxation in our DFT code (143 atoms): 149 s on 60 vCPUs (Intel Xeon).", "HSE06 relaxation in our DFT code, 6 runs (143 atoms): 15 to 47 s each on one H100.", "HSE06 search for a lower electronic state in our DFT code, 2 runs (143 atoms): 46 to 50 s each on one H100.", "r²SCAN+rVV10 search for a lower electronic state in our DFT code, 5 runs (143 atoms): 288 to 971 s each on 16 vCPUs (AMD EPYC, Intel Xeon).", "screened hybrid single point in our DFT code (144 atoms): 62 s on one H200.", "screened hybrid single point with a search for a lower electronic state in our DFT code, 2 runs (143 atoms): 162 to 166 s each on one H100.", "rev-vdW-DF2 single point in our DFT code (144 atoms): 58 s on 16 vCPUs (AMD EPYC).", "rev-vdW-DF2 relaxation with a search for a lower electronic state in our DFT code, 5 runs (143 atoms): 219 to 1,022 s each on 16 vCPUs (Intel Xeon).", "r²SCAN+rVV10 spin–orbit single point in our DFT code (144 atoms): 23 s on one H200.", "r²SCAN+rVV10 spin–orbit single point with a search for a lower electronic state in our DFT code, 2 runs (143 atoms): 61 to 74 s each on one H100.", "HSE06 search for a lower electronic state in our DFT code, 3 runs (143 atoms): 49 to 50 s each on one H200.", "r²SCAN+rVV10 search for a lower electronic state in our DFT code, in which at least one calculation stopped for want of memory (143 atoms): 347 s on 16 vCPUs (Intel Xeon 6975P-C).", "r²SCAN+rVV10 search for a lower electronic state in our DFT code (143 atoms): 23 s on one H100.", "screened hybrid single point with a search for a lower electronic state in our DFT code, 3 runs (143 atoms): 76 to 207 s each on one H200.", "r²SCAN+rVV10 spin–orbit single point with a search for a lower electronic state in our DFT code, 3 runs (143 atoms): 17 to 66 s each on one H200."]}